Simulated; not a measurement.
{"material": "amorphous SiO₂/largely crystalline HfO₂ with an oxide layer of 50% Yb and 50% Zr, at 3.6×10¹⁴ cations/cm²", "family": "thinner and thicker dipole layers between amorphous silica and largely crystalline hafnia", "design": {"dopant": "Zr", "codopant": "Yb", "share": 50, "cations": 4}, "added_cations_1e14_per_cm2": {"Yb": 1.81, "Zr": 1.81}, "method": "Learned potentials made this structure. NEP89 quenched the two films, and PET-MAD relaxed them, and then, with every mass set to 25 u, melted the middle of the stack at 5000 K, held it at 3200 K for 4.5 ps, cooled it to 1400 K in 9 ps and then to 100 K, and relaxed it. r²SCAN in VASP at 420 eV (PAW, Γ point, dipole correction) then relaxed it for up to 12 steps, towards 0.12 eV/Å. Atoms tagged 0 stayed where the potentials put them, and those tagged 2 moved as one body. A threshold shift is the vacuum step of a blank, which is the same stack with a layer of HfO₂, less this stack's. The learned potential is poor for open 4f shells, so it melted Lu in place of Yb, and only the DFT relaxation tells the two apart. There Yb is trivalent, with its 4f electrons held in the core, so their levels are left out of the gap. Our DFT code has no PAW file of Eu, Gd or Yb with 4f in the core, so VASP calculated these cells. The undoped ones are our DFT code's. The blank's layer has as many cations as this one. What HSE06 adds to the blank is taken from a blank with eight. No cell was tested for whether bonds still join the silica to the hafnia.", "check_against_measurements": "At this dose the method failed its check. With La, Al and Y, mean shifts from the blank were 0.165 V off, where predicting no shift gives 0.166, though the three came out in the measured order. From the stack with no layer, which wasn't the check's zero, they were 0.05 V off. The measured values were interpolated or scaled from other doses, and the other elements and quantities are unchecked at this one. No measured shift was compared for Yb. No measured shift was compared for Zr.", "limits": "There is no silicon channel, gate metal or fixed charge, and the layer was put at the interface by hand. The potentials have no explicit long-range electrostatics. PET-MAD's energies favour large dipoles more than r²SCAN's do, so it probably exaggerates differences between layers. The slab's free faces can set its gap. The melt's height is fixed by an assumed volume for each oxide, which the added thickness mostly repeats.", "note": "This is one small glass. Its step scatters from glass to glass by 0.6 to 1.2 V, depending on the layer, so only the mean of many is a prediction. A state's shares are of its weight inside VASP's PAW spheres, and another division would give other shares.", "zero_of_the_shifts": "The blank only adds HfO₂ to HfO₂, which should shift nothing, yet its vacuum step lies 0.21 ± 0.05 V from that of the stack with no layer, for an unknown cause. So the zero of these shifts is unsure by about that much, and those from the blank were mostly more negative than the measured ones. This layer's mean shift is negative from the blank and positive from the stack with no layer, so the calculation doesn't show which way it moves a threshold.", "threshold_shift_of_all_cells_V": {"mean": -0.121, "standard_error": 0.069, "cells": 128, "mean_from_the_stack_with_no_layer": 0.092}, "r2SCAN": {"vacuum_step_hafnia_less_silica_eV": -2.221, "slab_gap_eV": 2.875, "highest_filled_state_shares": {"Si": 0.01, "O": 0.86, "Hf": 0.0, "Yb": 0.13, "Zr": 0.0}, "lowest_empty_state_shares": {"Si": 0.0, "O": 0.15, "Hf": 0.85, "Yb": 0.0, "Zr": 0.0}, "threshold_shift_V": 1.555, "largest_force_left_eV_per_angstrom": 0.411, "dopants": {"Yb": {"effective_coordination_number": 5.01, "oxygen_bond_angstrom": 2.194, "share_of_its_oxygens_on_Si": 0.83, "share_of_its_oxygens_on_Hf": 0.33}, "Zr": {"effective_coordination_number": 4.78, "oxygen_bond_angstrom": 2.044, "share_of_its_oxygens_on_Si": 0.7, "share_of_its_oxygens_on_Hf": 0.4}}, "Si_O_Si_bridges": 39, "oxygens_on_one_Si": 17, "O_O_bonds": 0}, "structure_from_the_learned_potentials": {"cell_angstrom": [10.5, 10.5, 28.0], "elements": "Si O Si O O O O O O Si O O Si O O O Si O O O Si O O O Si O O O O O Si O Si Si Si Si Si Si O O O O O Si Si O O O Si O O Si O Si Si O O Si O Si O O O O Si O O O O O Si O O O O Hf O O O O Hf O O Hf O Hf Hf O O O O O Hf O Hf O Hf O Hf Hf Hf O Hf O Hf O Hf O Hf O O Hf O O Hf O Hf O O O O O O Hf Hf Hf Hf O O O O Hf O O O O O O O O O Hf O O O Yb Zr O Zr O O O O Yb O", "tags": "11010110011110111000000011111010111100011100100100101001100110111001000112222112122212121111211211121212221122211211221112111221122222221111221211111111111", "positions_angstrom": [[0.638, 3.796, 11.272], [5.956, 10.405, 12.761], [9.562, 9.841, 6.67], [10.298, 8.304, 14.672], [8.583, 8.67, 6.062], [3.793, 2.654, 11.115], [10.363, 5.163, 10.893], [3.155, 3.699, 8.226], [9.185, 4.072, 5.966], [6.3, 4.745, 11.104], [2.572, 9.234, 15.865], [4.556, 0.42, 14.966], [7.436, 7.546, 9.884], [2.905, 9.26, 7.958], [3.652, 7.908, 10.097], [7.962, 2.054, 10.499], [3.366, 9.424, 9.512], [1.441, 1.63, 7.661], [7.373, 2.01, 6.145], [2.531, 6.176, 7.675], [7.741, 3.559, 6.597], [5.068, 5.57, 7.955], [2.299, 7.861, 5.735], [6.284, 1.317, 8.417], [3.672, 9.59, 14.686], [1.179, 3.019, 9.956], [2.012, 4.188, 12.183], [7.507, 4.139, 12.13], [8.244, 8.987, 12.962], [8.574, 0.166, 7.687], [6.727, 9.047, 12.312], [7.752, 3.458, 8.252], [2.255, 2.72, 14.244], [6.958, 2.521, 9.305], [8.363, 2.631, 11.973], [4.883, 6.962, 13.802], [7.122, 0.737, 7.16], [2.515, 6.272, 6.058], [0.587, 4.054, 7.681], [4.59, 8.173, 14.989], [5.92, 7.725, 12.811], [3.29, 5.263, 10.117], [2.121, 0.061, 5.757], [1.067, 1.28, 6.092], [8.926, 7.854, 13.9], [4.037, 5.784, 5.581], [10.129, 0.573, 5.758], [4.492, 10.482, 9.863], [3.575, 5.255, 8.51], [0.416, 9.106, 7.182], [5.986, 3.603, 10.002], [7.108, 8.424, 6.761], [9.132, 6.505, 12.919], [5.492, 5.781, 6.395], [1.964, 9.177, 6.632], [6.882, 8.815, 10.719], [0.987, 3.2, 15.108], [1.657, 3.068, 8.397], [7.347, 8.009, 8.321], [9.906, 6.612, 11.429], [6.714, 6.137, 10.374], [6.373, 9.893, 6.602], [3.164, 9.476, 13.165], [8.987, 7.294, 10.294], [3.523, 4.186, 11.349], [0.985, 2.749, 5.383], [1.237, 5.369, 5.51], [9.977, 2.946, 12.045], [6.233, 7.219, 6.129], [6.572, 4.59, 6.069], [0.334, 4.105, 6.08], [0.692, 7.495, 11.718], [0.622, 1.639, 18.955], [2.288, 8.218, 20.796], [0.525, 3.285, 22.612], [4.037, 7.104, 21.083], [5.783, 5.698, 20.598], [0.5, 6.857, 18.989], [9.316, 7.519, 17.094], [7.541, 0.478, 22.548], [5.984, 0.313, 18.478], [4.033, 3.289, 22.61], [0.532, 0.476, 22.554], [4.031, 1.854, 21.085], [9.338, 2.022, 17.058], [0.537, 7.102, 21.09], [0.78, 2.847, 17.074], [7.529, 3.287, 22.607], [5.829, 6.858, 16.955], [8.378, 4.873, 16.491], [2.254, 1.562, 13.23], [3.164, 9.059, 18.476], [9.28, 4.437, 22.185], [7.924, 1.677, 13.16], [4.104, 2.579, 16.821], [2.276, 0.441, 20.6], [9.158, 5.822, 18.323], [0.397, 9.851, 17.738], [7.476, 3.119, 17.174], [2.279, 4.436, 22.185], [2.042, 5.605, 18.478], [5.781, 2.969, 20.79], [7.338, 8.323, 16.719], [4.03, 5.728, 22.551], [0.527, 1.851, 21.083], [4.043, 8.537, 22.611], [5.96, 5.61, 18.514], [2.301, 1.443, 16.848], [5.782, 4.438, 22.179], [7.537, 8.537, 22.609], [5.788, 8.221, 20.788], [3.99, 7.9, 17.093], [7.847, 9.72, 18.231], [9.28, 5.697, 20.604], [9.321, 0.536, 18.464], [3.99, 6.481, 18.795], [9.29, 9.69, 22.181], [9.291, 8.219, 20.796], [2.666, 3.835, 17.684], [4.088, 1.36, 18.801], [7.645, 4.421, 18.801], [0.542, 8.534, 22.617], [3.618, 3.159, 14.974], [6.601, 0.934, 14.552], [2.252, 0.247, 18.476], [7.532, 1.853, 21.079], [5.79, 9.686, 22.18], [7.552, 1.673, 18.946], [2.131, 6.815, 16.833], [5.784, 0.444, 20.598], [7.528, 5.73, 22.557], [7.537, 7.104, 21.084], [4.034, 0.478, 22.553], [2.278, 2.965, 20.8], [9.286, 0.444, 20.593], [2.273, 5.693, 20.601], [7.85, 7.262, 14.967], [5.962, 1.516, 16.881], [7.007, 2.979, 15.179], [0.258, 4.51, 18.062], [0.531, 5.726, 22.562], [2.288, 9.687, 22.185], [5.462, 3.962, 17.475], [9.279, 2.972, 20.791], [5.558, 5.699, 14.484], [3.719, 0.697, 11.724], [2.566, 8.016, 11.769], [5.503, 9.261, 17.381], [0.626, 8.234, 16.492], [4.926, 4.829, 11.974], [3.452, 6.776, 13.097], [2.241, 9.848, 10.692], [7.449, 9.964, 15.51], [7.474, 5.028, 14.484], [7.499, 6.981, 18.933]]}, "structure_after_r2SCAN": {"cell_angstrom": [10.5, 10.5, 28.0], "elements": "Si O Si O O O O O O Si O O Si O O O Si O O O Si O O O Si O O O O O Si O Si Si Si Si Si Si O O O O O Si Si O O O Si O O Si O Si Si O O Si O Si O O O O Si O O O O O Si O O O O Hf O O O O Hf O O Hf O Hf Hf O O O O O Hf O Hf O Hf O Hf Hf Hf O Hf O Hf O Hf O Hf O O Hf O O Hf O Hf O O O O O O Hf Hf Hf Hf O O O O Hf O O O O O O O O O Hf O O O Yb Zr O Zr O O O O Yb O", "tags": "11010110011110111000000011111010111100011100100100101001100110111001000112222112122212121111211211121212221122211211221112111221122222221111221211111111111", "positions_angstrom": [[0.628, 3.812, 11.26], [5.899, 10.562, 12.635], [9.562, 9.841, 6.67], [10.257, 8.434, 14.536], [8.583, 8.67, 6.062], [3.811, 2.743, 11.159], [10.437, 5.22, 10.924], [3.155, 3.699, 8.226], [9.185, 4.072, 5.966], [6.318, 4.787, 11.034], [2.483, 9.509, 15.766], [4.443, 0.644, 14.767], [7.419, 7.592, 9.865], [2.905, 9.26, 7.958], [3.675, 7.957, 10.085], [7.951, 2.064, 10.473], [3.386, 9.469, 9.481], [1.441, 1.63, 7.661], [7.373, 2.01, 6.145], [2.531, 6.176, 7.675], [7.741, 3.559, 6.597], [5.068, 5.57, 7.955], [2.299, 7.861, 5.735], [6.284, 1.317, 8.417], [3.561, 9.802, 14.565], [1.216, 3.054, 9.972], [2.015, 4.18, 12.286], [7.543, 4.192, 12.033], [8.201, 9.116, 12.825], [8.574, 0.166, 7.687], [6.673, 9.199, 12.205], [7.752, 3.458, 8.252], [2.136, 3.048, 13.813], [6.94, 2.527, 9.288], [8.362, 2.664, 11.924], [4.809, 7.137, 13.714], [7.122, 0.737, 7.16], [2.515, 6.272, 6.058], [0.587, 4.054, 7.681], [4.465, 8.374, 14.86], [5.823, 7.909, 12.711], [3.239, 5.291, 10.125], [2.121, 0.061, 5.757], [1.067, 1.28, 6.092], [8.875, 8.009, 13.787], [4.037, 5.784, 5.581], [10.129, 0.573, 5.758], [4.478, 10.553, 9.858], [3.575, 5.255, 8.51], [0.416, 9.106, 7.182], [5.97, 3.632, 9.964], [7.108, 8.424, 6.761], [9.06, 6.595, 12.861], [5.492, 5.781, 6.395], [1.964, 9.177, 6.632], [6.872, 8.897, 10.632], [0.918, 3.538, 14.786], [1.657, 3.068, 8.397], [7.347, 8.009, 8.321], [9.887, 6.664, 11.396], [6.687, 6.197, 10.35], [6.373, 9.893, 6.602], [3.07, 9.582, 13.057], [8.967, 7.283, 10.24], [3.582, 4.271, 11.358], [0.985, 2.749, 5.383], [1.237, 5.369, 5.51], [9.971, 2.972, 12.003], [6.233, 7.219, 6.129], [6.572, 4.59, 6.069], [0.334, 4.105, 6.08], [0.624, 7.601, 11.695], [0.552, 1.892, 18.653], [2.209, 8.456, 20.476], [0.446, 3.523, 22.291], [3.958, 7.343, 20.763], [5.703, 5.936, 20.277], [0.452, 7.098, 18.668], [9.221, 7.744, 16.911], [7.462, 0.716, 22.228], [5.906, 0.577, 18.183], [3.954, 3.527, 22.289], [0.452, 0.714, 22.234], [3.951, 2.092, 20.764], [9.27, 2.266, 16.766], [0.458, 7.34, 20.769], [0.708, 3.105, 16.707], [7.449, 3.526, 22.287], [5.74, 7.087, 16.743], [8.357, 5.08, 16.253], [2.093, 1.667, 13.088], [3.09, 9.322, 18.283], [9.2, 4.676, 21.864], [7.932, 1.726, 13.114], [4.009, 2.824, 16.423], [2.196, 0.679, 20.279], [9.088, 6.016, 18.042], [0.312, 10.094, 17.514], [7.404, 3.341, 16.906], [2.2, 4.675, 21.864], [1.974, 5.79, 18.179], [5.701, 3.207, 20.469], [7.255, 8.523, 16.568], [3.95, 5.967, 22.23], [0.448, 2.089, 20.762], [3.964, 8.775, 22.291], [5.87, 5.798, 18.226], [2.21, 1.711, 16.535], [5.703, 4.677, 21.858], [7.457, 8.776, 22.289], [5.708, 8.459, 20.468], [3.915, 8.132, 16.938], [7.772, 9.994, 17.983], [9.201, 5.936, 20.284], [9.259, 0.795, 18.163], [3.912, 6.699, 18.549], [9.211, 9.928, 21.86], [9.211, 8.457, 20.476], [2.597, 4.085, 17.297], [4.013, 1.608, 18.489], [7.561, 4.65, 18.522], [0.462, 8.772, 22.296], [3.518, 3.406, 14.604], [6.522, 1.109, 14.412], [2.181, 0.512, 18.156], [7.453, 2.092, 20.758], [5.71, 9.925, 21.859], [7.468, 1.932, 18.649], [2.106, 7.025, 16.592], [5.705, 0.683, 20.277], [7.449, 5.968, 22.236], [7.457, 7.342, 20.764], [3.954, 0.716, 22.233], [2.199, 3.204, 20.479], [9.206, 0.682, 20.273], [2.194, 5.931, 20.281], [7.763, 7.461, 14.833], [5.896, 1.733, 16.564], [6.936, 3.224, 14.936], [0.203, 4.74, 17.771], [0.452, 5.964, 22.241], [2.209, 9.925, 21.865], [5.382, 4.153, 17.201], [9.2, 3.21, 20.471], [5.517, 5.896, 14.39], [3.621, 0.773, 11.685], [2.503, 8.102, 11.692], [5.426, 9.476, 17.2], [0.561, 8.411, 16.367], [4.974, 4.914, 11.944], [3.388, 6.852, 13.009], [2.202, 9.894, 10.596], [7.345, 10.13, 15.333], [7.441, 5.244, 14.266], [7.414, 7.198, 18.645]]}, "run_times": ["melt and quench of 2 cells with the learned potential PET-MAD, 64 runs (155 atoms): 2,494 to 3,785 s each on 4 vCPUs (AMD EPYC, Intel Xeon).", "r²SCAN relaxation in VASP, 128 runs (155 atoms): 905 to 5,719 s each on 16 vCPUs (AMD EPYC, Intel Xeon).", "HSE06 single point in VASP, 4 runs (155 atoms): 1,157 to 1,692 s each on 16 vCPUs (AMD EPYC, Intel Xeon)."]}